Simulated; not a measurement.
{"formula": "Nd2Ti2O7", "space_group": "P2_1", "property": "relaxed structure and ground state", "method": {"name": "r²SCAN+rVV10", "program": "our DFT code", "in_general": "The crystal is relaxed with density functional theory in our DFT code, a plane-wave PAW code, using r²SCAN+rVV10, with spin. That is r²SCAN, a meta-GGA functional, with the nonlocal rVV10 term for dispersion forces. DFT starts from a learned potential's guess (PET-MAD or PET-OMat) where that lies near the starting structure, and from the starting structure too where the guess goes far. A few collinear magnetic orders are tried wherever a moment survives, and the relaxation keeps the starting symmetry unless such an order lowers it. All this is at 0 K, for perfectly ordered crystals, without zero-point energy, spin–orbit coupling or a Hubbard U.", "caveats": ["Holding 4f in the core leaves false steps in formation energy. Beyond La's own error against measurement, our sesquioxides in plain r²SCAN are bound too weakly by 0.4 eV for each Pr, 0.25 for Nd and 0.1 for Sm, and too strongly by up to 0.1 for Tb to Er and 0.2 for Tm.", "The steps are smaller in alloys. The energy above competing phases mostly cancels these steps. A frozen 4f shell overstates the lanthanides' contraction. In our r²SCAN tests against measured cells, insulators' volumes were typically 2% too large with Pr or Nd and 1 to 2% too small with Dy to Tm, against 0.5% too large with Y, La or Lu.", "Our PAW files hold the 4f electrons of Nd in the core, as those of a trivalent ion, so its 4f moments and levels are left out unless a method treats that shell by name."]}, "notes": ["Nd is calculated as trivalent, with its 4f electrons held in the core, so their moment and levels are left out. Its PAW file is pslibrary's, regenerated by Quantum ESPRESSO 7.5's atomic code with an added f projector that was set by agreement with VASP.", "Holding 4f in the core leaves false steps in formation energy. Beyond La's own error against measurement, our sesquioxides in plain r²SCAN are bound too weakly by 0.4 eV for each Pr, 0.25 for Nd and 0.1 for Sm, and too strongly by up to 0.1 for Tb to Er and 0.2 for Tm. Gd's and Lu's, with 4f in the valence, are 0.15 and 0.2 too weak on that scale. The steps are smaller in alloys. The energy above competing phases mostly cancels these steps. A frozen 4f shell overstates the lanthanides' contraction. In our r²SCAN tests against measured cells, insulators' volumes were typically 2% too large with Pr or Nd and 1 to 2% too small with Dy to Tm, against 0.5% too large with Y, La or Lu."], "values": {"volume_Å3_per_atom": 12.28, "density_g_per_cm3": 6.1, "formation_energy_eV_per_atom": -3.659, "band_gap_eV": 3.35, "least_direct_gap_eV": 3.35, "magnetic_order_without_4f_moments": "none"}, "structure": {"cell": {"a": 7.663, "b": 5.472, "c": 13.03, "beta": 98.53}, "sites": [["Nd", "2a", 0.1452, 0, 0.073], ["Nd", "2a", 0.2289, 0.5954, 0.4093], ["Nd", "2a", 0.2813, 0.1064, 0.6204], ["Nd", "2a", 0.3508, 0.5677, 0.8831], ["Ti", "2a", 0.0315, 0.5918, 0.6193], ["Ti", "2a", 0.0738, 0.0672, 0.8207], ["Ti", "2a", 0.4146, 0.56, 0.174], ["Ti", "2a", 0.472, 0.0935, 0.3782], ["O", "2a", 0.023, 0.9078, 0.6833], ["O", "2a", 0.042, 0.3312, 0.5189], ["O", "2a", 0.0785, 0.7994, 0.9065], ["O", "2a", 0.1163, 0.3952, 0.7279], ["O", "2a", 0.1301, 0.2844, 0.9293], ["O", "2a", 0.1743, 0.6592, 0.1961], ["O", "2a", 0.2229, 0.0404, 0.3911], ["O", "2a", 0.2729, 0.68, 0.592], ["O", "2a", 0.3271, 0.0018, 0.8064], ["O", "2a", 0.3737, 0.2773, 0.1106], ["O", "2a", 0.4092, 0.7685, 0.058], ["O", "2a", 0.4332, 0.4118, 0.3182], ["O", "2a", 0.4681, 0.3321, 0.5206], ["O", "2a", 0.4978, 0.3992, 0.7308]], "relaxed_in": "r²SCAN+rVV10", "starting_structure": "a measured one from the Crystallography Open Database", "before_relaxation": {"space_group": "P2_1", "cell": {"a": 7.675, "b": 5.464, "c": 13.002, "beta": 98.52}, "sites": [["Nd", "2a", 0.1452, 0, 0.075], ["Nd", "2a", 0.2282, 0.5898, 0.4069], ["Nd", "2a", 0.2805, 0.0981, 0.6186], ["Nd", "2a", 0.3513, 0.5608, 0.887], ["Ti", "2a", 0.0334, 0.5855, 0.6184], ["Ti", "2a", 0.0757, 0.0625, 0.8209], ["Ti", "2a", 0.4148, 0.5558, 0.1749], ["Ti", "2a", 0.4702, 0.0869, 0.3793], ["O", "2a", 0.0253, 0.9017, 0.6845], ["O", "2a", 0.0409, 0.3184, 0.5204], ["O", "2a", 0.0774, 0.7931, 0.906], ["O", "2a", 0.1133, 0.3896, 0.7285], ["O", "2a", 0.1269, 0.2816, 0.9298], ["O", "2a", 0.1746, 0.6526, 0.1954], ["O", "2a", 0.2248, 0.0368, 0.3923], ["O", "2a", 0.2725, 0.6719, 0.5911], ["O", "2a", 0.326, 0.0028, 0.8067], ["O", "2a", 0.3756, 0.2769, 0.1078], ["O", "2a", 0.4073, 0.7676, 0.0586], ["O", "2a", 0.4338, 0.4062, 0.3188], ["O", "2a", 0.4694, 0.3203, 0.519], ["O", "2a", 0.4999, 0.3955, 0.7305]]}}, "measured": ["Measured at 293 K: a = 7.675 Å, b = 5.464 Å, c = 13.002 Å and β = 98.52° (Ishizawa et al., Acta Crystallographica E, 2013; COD 2237725). The relaxed volume is 0.2% larger. In the measured cell, the relaxed fractional coordinates put every atom within 0.06 Å of its measured place."], "notes_on_the_results": {"notes": ["Relaxed Nd₂Ti₂O₇: space group P2_1, 44 atoms in the primitive cell, 12.28 Å³ per atom, 6.10 g/cm³", "Neighbours: Nd1 has 7 O at 2.31 to 2.45 Å. Nd2 has 9 O at 2.33 to 2.77 Å [1 more O at 3.05 Å]. Nd3 has 9 O (8 at 2.36 to 2.58 and 1 at 2.98 Å) [3 more O at 3.16 to 3.22 Å]. Nd4 has 8 O at 2.39 to 2.67 Å [2 more O at 3.25 to 3.34 Å]. Ti1 and Ti2 have 6 O at 1.82 to 2.23 Å [TiO₆ octahedron, uneven bonds, angles 79 to 103°]. Ti3 and Ti4 have 6 O (5 at 1.76 to 2.03 and 1 at 2.27 to 2.28 Å) [TiO₆ octahedron, uneven bonds, angles 78 to 104°]. O1, O8, O9 and O12 have 2 Ti at 1.91 to 2.03 Å (137 to 157° apart) and 2 Nd at 2.33 to 2.57 Å. O2 and O13 have 2 Ti (1 at 1.95 and 1 at 2.23 to 2.27 Å) and 3 Nd at 2.41 to 2.73 Å. O3, O5 and O11 have 1 Ti at 1.84 to 1.89 Å and 3 Nd at 2.41 to 2.51 Å. O4 and O14 have 2 Ti (1 at 1.82 and 1 at 2.21 to 2.28 Å) (147° apart) and 2 Nd at 2.57 to 2.67 Å. O6 has 2 Ti at 1.95 and 1.98 Å (146° apart) and 2 Nd at 2.45 and 2.77 Å. O7 has 2 Ti at 1.95 and 1.96 Å (161° apart) and 3 Nd (1 at 2.45, 1 at 2.98 and 1 at 3.05 Å). O10 has 1 Ti at 1.76 Å and 2 Nd at 2.31 and 2.39 Å. The shortest Nd–Ti distance is 3.26 Å, Ti–Ti 3.67 Å and Nd–Nd 3.82 Å.", "Formation energy: −3.659 eV per atom, from double hcp Nd (space group P6_3/mmc), ω-Ti (space group P6/mmm, lower in r²SCAN+rVV10 than its usual form) and O₂ molecules.", "Magnetism: no moments survive from a start with parallel spins. Nd's 4f moment is left out, since its 4f electrons are held in the core.", "Band gap (r²SCAN+rVV10): 3.35 eV, direct, at Γ."]}, "run_times": {"this_calculation": ["The learned potential PET-OMat, first guess at the structure, which DFT may not use (44 atoms): 14 s on 4 vCPUs (AMD EPYC).", "Our DFT code, r²SCAN+rVV10 single point, 2 runs (44 atoms): 23 s (18 k-points, spin-polarised) and 32 s (80 k-points) on 16 vCPUs (AMD EPYC).", "Our DFT code, r²SCAN+rVV10 relaxation (44 atoms, 18 k-points, 8 steps): 29 s on 16 vCPUs (AMD EPYC).", "Our DFT code, r²SCAN+rVV10 single point with band energies, 2 runs (44 atoms, 18 k-points): 12 s (bands at 6 k-points) and 35 s (bands at 71 k-points) on 16 vCPUs (AMD EPYC).", "Together these used 36 vCPU-minutes."]}}